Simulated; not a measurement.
{"formula": "CuAuF5", "space_group": "P-1", "property": "surface energy and band edges", "of": {"face": "(0 1 -1)", "termination": "F, with F at 1.23 Å and CuAuF at 1.65 Å beneath it as cut"}, "method": {"name": "r²SCAN on a slab, with HSE06 for the band edges that are marked so", "program": "dft", "known_error": "Magnets with a gap are untested, and on ten faces of other crystals ionisation energies were on average 0.8 eV too low in r²SCAN and 0.4 eV off in HSE06, and up to 1.7 and 1.1 too low."}, "notes": ["The slab was started in the crystal's magnetic order, and no other was tried at the face.", "The band edges are the crystal's own, and leave out the face's states in the gap.", "The moments are sizes, for each element's outermost atoms, however deep those lie. Each is within a sphere whose radius is about 0.4 of its atom's shortest bond, so a change in that bond at the face changes the value by that alone.", "The cut breaks 7.6 Cu–F (2.03 Å) bonds per nm², for the two new faces together.", "The slab's atoms weren't shaken in DFT, so any distortion that orders the orbitals at the face may have been missed. In our tests with a U on six faces whose ions have a choice of orbitals, shaking lowered two surface energies, by 12 and 23%.", "The slab is bare and stoichiometric. A learned potential (PET-OMat) chose its cut and starting positions, from which r²SCAN relaxed it, with its middle held. A reconstruction may have been missed.", "The values leave out spin–orbit coupling.", "The remaining notes are on the crystal's structure and ground state.", "r²SCAN can choose the wrong magnetic order, or give one to a crystal that really has none."], "caution": "The crystal's structure or ground state is in some doubt; see the notes after the results.", "structure": {"cell": {"a": 3.718, "b": 4.991, "c": 5.494, "alpha": 89.95, "beta": 83.06, "gamma": 71.27}, "sites": [["Cu", "1a", 0, 0, 0], ["Au", "1g", 0, 0.5, 0.5], ["F", "1d", 0.5, 0, 0], ["F", "2i", 0.1414, 0.6356, 0.1831], ["F", "2i", 0.1768, 0.7737, 0.6598]], "relaxed_in": "r²SCAN", "starting_structure": "a measured one from the Crystallography Open Database", "slab": {"atoms": 70, "thickness_A": 18.2, "surface_cell": {"a": 7.43, "b": 7.44, "gamma": 107.8}}}, "values": {"surface_energy_J_per_m2": 0.3, "ionisation_energy_eV": 7.81, "electron_affinity_eV": 7.02, "ionisation_energy_hse06_eV": 9.42, "electron_affinity_hse06_eV": 6.18, "gap_at_face_eV": 0.49, "empty_surface_states_below_conduction_bottom_eV": 0.29, "tensile_surface_stress_averaged_over_directions_N_per_m": 1.2, "outer_atoms_move_out_from_slab_middle_A": {"F": 0.03}, "moment_within_spheres_of_topmost_atoms_μB": {"Cu": 0.74}, "their_moment_within_spheres_in_the_crystal_μB": {"Cu": 0.75}}, "ground_state": {"method": "r²SCAN", "program": "dft", "energy_above_hull_meV_per_atom": 0, "magnetic_order": "antiferromagnetic"}, "notes_on_the_results": {"notes": ["The remaining notes are on the crystal's structure and ground state.", "Without a U, the gap in r²SCAN of a compound with moments on an open d shell can be several times too narrow."]}, "run_times": {"this_property": ["The learned potential PET-OMat, first guess at the structure, which DFT may not use (14 atoms): 8 s on 4 vCPUs (AMD EPYC).", "The learned potential PET-OMat, screening and relaxations of candidate slabs, 4 runs: from 63 s (at most 96 atoms, 1 face) to 7.3 min (at most 96 atoms, 13 faces) on 16 vCPUs (AMD EPYC), summing to 13 min.", "r²SCAN relaxation in a fixed cell, 6 runs (spin-polarised, cell with vacuum): from 57 s (42 atoms, 9 k-points, 5 steps) to 3.3 min (70 atoms, 16 k-points, 5 steps) on 16 vCPUs (AMD EPYC), summing to 10 min.", "r²SCAN single point, 12 runs (spin-polarised): from 12 s (14 atoms, 160 k-points) to 2.8 min (70 atoms, 25 k-points, cell with vacuum) on 16 vCPUs (AMD EPYC), summing to 11 min.", "r²SCAN single point with band energies, 4 runs (spin-polarised): from 11 s (14 atoms, 120 k-points, bands at 1 k-point) to 5.0 min (70 atoms, 25 k-points, bands at 20 k-points, cell with vacuum) on 16 vCPUs (AMD EPYC), summing to 10 min.", "r²SCAN single point with band energies (14 atoms, 36 k-points, bands at 1 k-point, spin-polarised): 14 s on 4 vCPUs (AMD EPYC).", "HSE06 single point with band energies (14 atoms, 36 k-points, bands at 1 k-point, spin-polarised): 33 s on 16 vCPUs (AMD EPYC).", "HSE06 single point, 3 runs (42 atoms, 9 k-points, spin-polarised, cell with vacuum): 43 to 56 min each on 16 vCPUs (AMD EPYC), summing to 2.4 h.", "Together these used 51 vCPU-hours.", "These runs were for 3 cuts of its faces together."]}}